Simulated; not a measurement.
{"formula": "Cs2Mg(SCN)4·2H2O", "space_group": "C2/c", "property": "lattice thermal conductivity", "of": {"temperature_K": 600}, "method": {"name": "the phonons' Boltzmann equation with three-phonon, four-phonon and isotope scattering, and wave-like tunnelling between branches, on forces from r²SCAN+rVV10", "program": "The DFT code, phono3py 4.13 and FourPhonon 1.3, with our own scripts for the force constants", "known_error": "In our tests near 300 K, some in PBEsol, crystals that were too anharmonic for this method or had imaginary modes came out at 0.3 to 4 times the measured value."}, "notes": ["The crystal is taken as perfectly ordered, and any mixing of its elements on one kind of site, as in a solid solution, would usually lower the conductivity, and greatly if their masses differ widely.", "An element's sites are numbered in the order in which the structure lists them.", "Wavevectors q are in the reciprocal axes of the conventional cell.", "The remaining notes are on the crystal's structure and ground state.", "The gap in r²SCAN+rVV10 is typically 20 to 30% too narrow, by our tests."], "caution": "Some of these results are doubtful; see the notes after them.", "values": {"conductivity_W_per_m_K": null}, "structure": {"cell": {"a": 15.512, "b": 11.355, "c": 11.187, "beta": 133.22}, "sites": [["Cs", "8f", 0.1472, 0.3679, 0.1597], ["Mg", "4a", 0, 0, 0], ["C", "8f", 0.0973, 0.2413, 0.4668], ["C", "8f", 0.2422, 0.1211, 0.117], ["O", "8f", 0.1078, 0.0525, 0.7471], ["N", "8f", 0.0553, 0.1512, 0.4578], ["N", "8f", 0.1484, 0.0911, 0.0616], ["H", "8f", 0.108, 0.1349, 0.772], ["H", "8f", 0.1119, 0.0067, 0.8238], ["S", "8f", 0.1267, 0.3417, 0.8045], ["S", "8f", 0.1523, 0.3674, 0.4817]], "relaxed_in": "r²SCAN+rVV10", "starting_structure": "a calculated one from the Materials Cloud three-dimensional crystals database, as copied in the data set Massive Atomic Diversity"}, "ground_state": {"method": "r²SCAN+rVV10", "program": "dft", "energy_above_hull_meV_per_atom": 99, "magnetic_order": "none"}, "notes_on_the_results": {"notes": ["The conductivity isn't settled, since at 600 K the calculated widths of its phonons are on average 92.0% of their frequencies, counting none as over 100%, and we trust this perturbation theory only up to 8%. Without four-phonon scattering, whose calculated rates are unsure once they are so high, the mean width would be 14.4%. The fitted force constants give no imaginary phonon.", "The solution itself came to 2.12 W/(m K), as a mean over directions. That and the figures below may be far off, and count as no values. In our tests, crystals that were too anharmonic mostly came out at 0.4 to 0.9 times their measured conductivities, but CuI at 4 times. The force constants were fitted to the forces in 70 randomly displaced supercells, with Born charges found by perturbation theory with r²SCAN.", "By direction, the solution came to 1.65 W/(m K) along a, 3.62 along b and 1.72 along c, and its principal values are 0.92, 1.83 and 3.62. The lowest lies 20° from the normal to b and c.", "The heat capacity is 1.97 MJ/(m³ K). In displacements as large as classical thermal motion's, the cubic forces are 27% of the harmonic ones. The strongest bonds set that figure, which says little of a loosely held atom. Over all the modes, most of which carry little heat, the phonons' widths are on average 92.0% of their frequencies, and would be 14.4% without four-phonon scattering. Four-phonon collisions make 84% of the scattering of those that carry the heat.", "Half of the heat is carried by phonons below 21 cm⁻¹, and nine tenths below 71, in a spectrum that reaches 3740 and whose widest gap runs from 2150 to 3524. Half is carried by free paths of over 0.63 nm, in modes that hold 0.14% of the heat capacity. Half is carried by phonons that are faster than 1.9 km/s, and half by those that live longer than 0.33 ps. These medians follow whichever modes still carry the heat, so more scattering can raise them. Those figures are of the mean over directions. In the worst one, half of the heat is carried by modes that hold 0.04% of the heat capacity, and the carriers' velocities have a median component that way of 1.7 km/s, and their lifetimes a median of 0.76 ps. In the best, those are 0.08%, 1.7 km/s and 0.22 ps.", "By frequency, in steps of 20 cm⁻¹ from zero, the shares of the heat are 48, 33, 6, 4, 3 and 1%, with 4% above 120. By branch, counted from the lowest at each wavevector, the first 6 carry 18, 53, 8, 2, 1 and 1%, and the other 120 together 17%.", "These are the 8 modes with the largest shares of the heat on this mesh of 150 wavevectors, each with its number of equivalent wavevectors, its frequency, speed and lifetime, and their joint share: branch 2 at q = (0, 0, 1/5), ×2, 17 cm⁻¹, 2.6 km/s, 1.7 ps, 19.7%; branch 2 at q = (0, 1/5, 0), ×2, 10 cm⁻¹, 1.7 km/s, 1.8 ps, 5.4%; branch 2 at q = (1/3, 0, −1/5), ×2, 17 cm⁻¹, 2.4 km/s, 0.57 ps, 4.5%; branch 2 at q = (1/3, 0, 0), ×2, 18 cm⁻¹, 1.9 km/s, 0.82 ps, 4.2%; branch 2 at q = (1/3, 1/5, −1/5), ×4, 21 cm⁻¹, 2.1 km/s, 0.39 ps, 4.2%; branch 1 at q = (0, 0, 1/5), ×2, 12 cm⁻¹, 1.7 km/s, 0.89 ps, 4.1%; branch 2 at q = (0, 1/5, 1/5), ×4, 22 cm⁻¹, 2.0 km/s, 0.33 ps, 3.4%; branch 1 at q = (1/3, 0, −1/5), ×2, 10 cm⁻¹, 1.6 km/s, 0.75 ps, 3.0%. The modes nearest Γ also stand for the longer waves that the mesh misses, so their shares, and those of the lowest frequencies, depend on the mesh. The four-phonon rates are sampled at random, so the lifetime and share of a mode that is scattered mostly that way can be far off.", "It would be 5% higher without four-phonon scattering, the same with one isotope of each element, and the same by relaxation times, which treat every collision as resisting the flow. Tunnelling between modes gives 100% of it, or 2.1 W/(m K), which is left out of the shares of the heat above. In grains of 100 nm, whose walls scatter every phonon, it is 2.12 W/(m K), or 100% as much. That includes 2.1 W/(m K) of tunnelling, which was calculated again with the walls' scattering added to the modes' widths. Of the heat in those grains, tunnelling aside, half is carried below 21 cm⁻¹ and nine tenths below 72, and the lowest three branches carry 79%. With tunnelling, the conductivity within such a grain is 1.65 W/(m K) along a, 3.62 along b and 1.72 along c. Tunnelling isn't calculated again for the mean values without four-phonon scattering and with one isotope of each element, but is held at 2.1 W/(m K).", "By the fitted force constants, the lowest optical mode at Γ is 39 cm⁻¹, moving the atoms mostly along b, with 46% of its kinetic energy on Cs and 31% on S (28% on S2); and the lowest mode of the waves that double the cell, at the zone-boundary point q = (1, 0, 0), is 20 cm⁻¹, with 46% of its kinetic energy on Cs, 21% on S (12% on S2) and 11% on N. Under 40 cm⁻¹ the fit can be off by tens of cm⁻¹, and can hide a weak instability. A mode can be low because its atoms are heavy, so these shares needn't show which atom is held most loosely.", "At 600 K its phonons are strongly damped. Heat then also shifts their frequencies, which is left out, and can change the value by a third or more. The widths and the four-phonon share may be too high, and the conductivity too low, since the crystal has stiff bonds, with phonons up to 3740 cm⁻¹, and where such bonds swing, as in a molecular ion, this method can overstate four-phonon scattering. Hydrogen's zero-point motion is large, and its effect on the force constants is left out. In our test, r²SCAN gave LiH 1.5 times its measured conductivity, and NaH 3 times a pressed pellet's.", "In its harmonic spectrum, by frozen waves, a mode at Γ or on the zone's boundary is too soft, beside the calculation's noise, to be sure of its frequency or that it's real."]}, "run_times": {"this_property": ["Drawing of randomly displaced supercells: 7 s on 4 vCPUs (AMD EPYC).", "r²SCAN+rVV10 single point, 74 runs: from 9 s (126 atoms, 4 k-points) to 99 s (210 atoms, 4 k-points) on 16 vCPUs, summing to 43 min.", "r²SCAN DFPT permittivity and Born charges with their ground state (42 atoms, 16 k-points, further k-points of its own for the field's response): 47 s on 16 vCPUs (Intel Xeon).", "phono3py and FourPhonon, phonon Boltzmann transport with three-phonon scattering and randomly sampled four-phonon processes, after a fit of force constants to given forces (42 atoms, 150 three-phonon q-points): 19 min on 16 vCPUs (Intel Xeon).", "Together these used 17 vCPU-hours."]}}